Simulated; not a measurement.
{"formula": "Sr4PS2", "space_group": "Cmcm", "property": "electric field gradients and quadrupole couplings", "method": {"name": "r²SCAN+rVV10", "program": "dft", "known_error": "In our tests on 74 crystals, none a known magnet or with a U, 83 quadrupole couplings lay typically 10% from the measured ones, but small ones can be far off, and in four salts with nearly degenerate d orbitals Fe's Mössbauer splittings were mostly 1.6 to 3 times too large."}, "notes": ["The gradients are for atoms at rest. Vzz is the tensor's principal value of largest size. A coupling is the size of eQVzz/h, for the isotope's tabulated quadrupole moment Q (Stone, IAEA, INDC(NDS)-0833, 2021). A site's number counts its element's sites in the structure's order.", "The gradients are those of the magnetic state, whose order, uneven filling of the orbitals or slight distortion can give a site a gradient or an asymmetry that the structure's symmetry forbids. Where it makes a site's atoms differ, the largest is given. An NQR line leaves out the hyperfine field of that order, which would split it.", "The remaining notes are on the crystal's structure and ground state.", "r²SCAN+rVV10 can give a metal moments that are too large, or that the real one lacks, and can choose the wrong order."], "caution": "Some of these results are doubtful; see the notes after them.", "structure": {"cell": {"a": 4.267, "b": 13.868, "c": 14.232}, "sites": [["Sr", "4a", 0, 0, 0], ["Sr", "4c", 0, 0.4555, 0.25], ["Sr", "8f", 0, 0.2738, 0.6272], ["P", "4c", 0, 0.1149, 0.25], ["S", "8f", 0, 0.3662, 0.0576]], "relaxed_in": "r²SCAN+rVV10", "starting_structure": "a calculated one from the Alexandria database"}, "values": {"sites": {"Sr1": {"Vzz_1e21_V_per_m2": 10.6, "asymmetry": 0.13, "isotope": "87Sr", "quadrupole_coupling_size_MHz": 78.2, "highest_NQR_line_MHz": 13.0}, "Sr2": {"Vzz_1e21_V_per_m2": 2.28, "asymmetry": 0.58, "isotope": "87Sr", "quadrupole_coupling_size_MHz": 16.8, "highest_NQR_line_MHz": 2.73}, "Sr3": {"Vzz_1e21_V_per_m2": 2.64, "asymmetry": 0.57, "isotope": "87Sr", "quadrupole_coupling_size_MHz": 19.5, "highest_NQR_line_MHz": 3.16}, "P": {"Vzz_1e21_V_per_m2": 3.94, "asymmetry": 1.0}, "S": {"Vzz_1e21_V_per_m2": -0.3, "asymmetry": 0.0, "Vzz_axis": "at 86° to its shortest bond (to Sr)", "isotope": "33S", "quadrupole_coupling_size_MHz": 0.498, "highest_NQR_line_MHz": 0.249}}}, "ground_state": {"method": "r²SCAN+rVV10", "program": "dft", "energy_above_hull_meV_per_atom": 83, "magnetic_order": "ferromagnetic", "kind_of_order_is_decided_in_this_method": false}, "notes_on_the_results": {"notes": ["Among the atoms of S, Vzz lies along 2 different directions.", "By Löwdin's projections, S's p orbital along the axis of Vzz holds 1.61 electrons, and the two across it 1.60 each on average. These counts move charge from anions to cations, so they compare only between sites with like neighbours, and to about 0.03 electron. In our tests an imbalance of under 0.2 electron followed the gradient poorly.", "At Sr1, Sr2, Sr3 and P, a coarser mesh of k-points may change the gradient by up to a quarter, or by 0.04 × 10²¹ V/m² where it is small.", "Where the asymmetry is near 1, Vzz's sign and axis say little.", "The remaining notes are on the crystal's structure and ground state.", "The magnetic order is undecided, since a rougher run with opposed spins, which are slight within the atomic spheres, ended near or below parallel spins and wasn't followed up.", "The ground state's bands, in r²SCAN+rVV10, touch or overlap only slightly, and that functional can close a real gap."]}, "run_times": {"this_property": ["r²SCAN+rVV10 single point with electric field gradients, 2 runs (14 atoms, spin-polarised): 27 s (240 k-points) and 40 s (450 k-points) on 16 vCPUs (AMD EPYC).", "r²SCAN+rVV10 single point (14 atoms, 240 k-points, spin-polarised): 80 s on 16 vCPUs (Intel Xeon).", "Together these used 39 vCPU-minutes."]}}